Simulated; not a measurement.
{"formula": "La5MgCo2", "space_group": "Immm", "property": "orbital make-up of the electronic states", "method": {"name": "r²SCAN, with Löwdin's projections of the states", "program": "our DFT code", "known_error": "In our tests on 61 crystals, our DFT code and VASP agreed within 0.05 eV on a centre and 1 point on a share nine times in ten, but another choice of orbitals often changes a share by 10 to 60% of itself, and typically moves a centre by 0.1 eV, or by 0.3 for an early metal's d and 0.7 for a metal's p."}, "notes": ["Our DFT code projects the states on free atoms' orbitals, made orthogonal by Löwdin's method, and our own script averages over energy, so counts and shares are approximate.", "A shell's centre is the mean energy of the middle 80% of its filled states, over all its element's atoms, and its marks are the means around their 10% and 90% points. Its count includes its share of the bonds, so a formally empty shell has one too.", "Energies are from the Fermi level, and states are counted down to −12 eV, or −17 for La 5d. A shell may have gaps between its marks, so its centre is a mean and needn't be a level. Weight in a distant band can pull a mark far out, and the centre too.", "Densities of states are of both spins, and are converged to about 5%, except beside narrow peaks and in dips. Those at the Fermi level are averaged over about 0.1 eV, so beside a steep edge they take in its tail.", "The rest of the states lies in shells that aren't named, such as most elements' outer s, or in no orbital, as between the atoms. Most metals' empty p shells aren't projected on, so their neighbours' counts and shares take in part of that weight.", "The d shell of La is wide enough to take in part of the neighbours' states, so its weight in the filled states and at the Fermi level can be too high.", "The f shell of La is empty in the free atom, so its count is mixed in from other states, and its weight in the filled states and at the Fermi level depends much on the projection.", "The remaining notes are on the crystal's structure and ground state.", "r²SCAN puts the magnetic metals Cr, Fe and Co too low in energy beside many of their compounds, so one that has been made can seem unstable, most of all where that element is among its competing phases."], "structure": {"cell": {"a": 4.159, "b": 7.353, "c": 15.228}, "sites": [["La", "2a", 0, 0, 0], ["La", "8l", 0, 0.2457, 0.3447], ["Mg", "2d", 0.5, 0, 0.5], ["Co", "4i", 0, 0, 0.1774]], "relaxed_in": "r²SCAN", "starting_structure": "a calculated one from the Alexandria database"}, "values": {"filled_shells": {"La 5d": {"electrons_per_atom": 2.4, "centre_eV": -1.51, "lower_mark_eV": -2.8, "upper_mark_eV": -0.2}, "La 4f": {"electrons_per_atom": 0.2, "centre_eV": -1.21, "lower_mark_eV": -2.2, "upper_mark_eV": -0.2}, "Co 3d": {"electrons_per_atom": 7.9, "centre_eV": -1.6, "lower_mark_eV": -2.1, "upper_mark_eV": -1.0}}, "states_at_the_fermi_level_per_eV_per_atom": 0.9, "mean_states_per_eV_per_atom_in_ranges_from_the_fermi_level": {"−1.5 to 0 eV": 1.15, "−0.3 to 0 eV": 0.99, "0 to 0.3 eV": 0.88, "0 to 1.5 eV": 1.3}, "shares_at_the_fermi_level_percent": {"La 5d": 65, "Co 3d": 11, "La 4f": 7, "the rest": 18}, "states_at_the_fermi_level_per_eV_per_atom_of_its_element": {"La 5d": 0.93, "La 4f": 0.096, "Co 3d": 0.38}}, "ground_state": {"method": "r²SCAN", "program": "our DFT code", "energy_above_hull_meV_per_atom": 115, "magnetic_order": "none"}, "notes_on_the_results": {"notes": ["Within 1.5 eV of the Fermi level the density of states, per eV and atom and averaged over about 0.1 eV, is highest (3.07) at the lower end of that range. Within 1.5 eV of the Fermi level it is lowest (0.72) at −0.60 eV."]}, "run_times": {"this_property": ["Our DFT code, r²SCAN single point with density of states (8 atoms, 9×9×9 k-mesh, 16×16×16 k-mesh for the density of states): 58 s on 16 vCPUs (AMD EPYC)."]}}